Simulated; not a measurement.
{"film": "amorphous In–Ga oxide (In:Ga = 1:2)", "defect": "one H in an oxygen vacancy", "method": "Plane-wave PAW DFT in VASP 6.6.1, with the potentials In_d, Ga_d_GW, Zn, O and H, at 450 eV, in a periodic amorphous cell of about 72 metal atoms, made self-consistent at the one k-point (¼, ¼, ¼). Each run begins with a rough one in PBEsol, which in a charged cell gives a BRMIX warning, as it starts from neutral atoms. Every run is a single point at a structure that r²SCAN relaxed in our DFT code, in a cell that a learned potential had quenched. A defect's structure is a minimum from a search about one site. It needn't be the lowest there, nor its charge the stable one. The cell has one defect for about 100 O, and a uniform background cancels any charge. Its O are matched to the perfect film's by the least movement, which also names any vacant site, and a distance from the defect is from the nearest of that site and its H. r²SCAN and LAK are meta-GGAs, and HSE06 is a screened hybrid. A shift is a core electron's binding energy, as XPS sees it, less its element's mean in the perfect cell. An initial-state shift has no hole, and is that of the depth of r²SCAN's 1s level, for the metals too. A shift with the hole comes from the cost in total energy of taking an electron from one atom's O 1s, In 3d, Ga 2p or Zn 2p shell and out of the cell, while the valence electrons relax, without spin, and the atoms and the other core electrons are held. That cost less the 1s level's depth is set against its mean over eight O, or two atoms of that metal, drawn at random from the perfect cell, and the difference is added to the initial-state shift. A defect's cell is aligned with the perfect one on the levels of the half of the atoms that lie furthest from the defect. The atoms described are any hydroxyl's O, the nearest metal to any H on metal and, where electrons are trapped, the nearby metal or pair of metals whose spheres gain most s electrons in r²SCAN. Beside an H, those must also match the metals that hold the electrons in our DFT code. If that leaves no O or no metal, the most changed one is added, which is that within 4 Å whose 1s level the defect moves most, up or down. In, Ga and Zn count as bonded to O within 2.65, 2.35 and 2.5 Å, and to H within 2.45, 2.2 and 2.25, and H to O within 1.3.", "film's_making": "The film is modelled by 8 cubic, periodic and stoichiometric cells of 180 atoms, with no surface and no hydrogen of their own. A learned potential cooled each from a melt, at 10 K/ps from 1,900 to 700 K, at no pressure. r²SCAN relaxed the cells to zero pressure, though a cube keeps a shear stress of about 1 GPa, and aged them: it put a vacancy (neutral, and +2) or a proton at each O, or a hydride beside each metal atom, relaxed, undid that and relaxed again, and kept any form that was over 0.04 eV lower with no O–O or metal–metal bond. A wider search can still find lower ones. A sputtered or ALD film isn't made so, and its structure may differ.", "known_errors": "An initial-state shift can have the wrong sign beside a defect: in our first 450 or so defects, r²SCAN's hole added 0.4 to 1.0 eV at a hydroxyl, and took 0.3 to 1.0 eV from a metal with trapped electrons, 0.2 ± 0.1 from a hydride's metal and 0.1 ± 0.2 from an O beside a vacancy. Beside a charged defect that was alone, with no free carriers, the shifts would be roughly 0.2 eV higher for each positive charge and lower for each negative one, which can be 100% of them, and that isn't added. The few drawn atoms leave the zero of the shifts with a hole unsure by about 0.04 eV, or 8% of a shift of 0.5 eV. In five defects' cells, a cutoff of 600 eV or four k-points moved r²SCAN's shifts by at most 0.01 eV, or 2% of their mean size. Between gases, such shifts were within about 5% of those of PySCF with all electrons, though each metal had only two or three gases. No larger cell was tried, and no second code has repeated a film.", "lab_check": "Against hydroxyls' measured O 1s shifts in eight crystalline hydroxides and oxyhydroxides, r²SCAN's were 14% (0.16 eV) off on average, mostly too small, which passes our bar of 25%. LAK's and HSE06's were 12% off. In amorphous InGaZnO₄, ZnGa₂O₄ and ZnAl₂O₄, seven separations of O 1s from a metal's line, less the same in that metal's own oxide, were 92% (0.23 eV) off in r²SCAN, which misses that bar, though the sources themselves scatter by 0.1 to 0.3 eV. The shifts of metal–metal bonds in GaSe and InSe had the right sign and were 33% too small, but are too few for a test. No shift at a vacancy or a hydride was checked.", "series": "XPS shifts: single H atoms in oxygen vacancies in amorphous In–Ga oxide (In:Ga = 1:2)", "cell": {"name": "cell 4, site 116", "atoms_with_no_defect": "In24 Ga48 O108", "side_Å": 13.1, "film's_density_g/cm³": 5.82}, "charge": "+1", "hydrogen_is": "H on metal", "metals_about_the_vacant_site_in_the_perfect_film": "InGa2", "atoms_within_4_Å_of_the_defect_or_described_below,_by_their_numbers_in_this_cell,_xyz_in_Å": "the vacant site: 0.11 -0.29 0.31; H 179: 0.00 0.00 0.00; Ga 69: 1.24 0.98 0.52; In 22: -0.65 -0.41 -1.80; Ga 24: 0.53 -1.31 2.45; O 136: 1.75 0.00 2.06; O 79: -0.03 -2.62 1.27; O 109: 0.52 1.25 -2.41; O 127: 2.65 0.82 -0.67; O 175: 0.82 2.62 1.10; O 167: -1.07 -0.79 3.11; O 102: -2.54 -1.87 0.20; O 91: -2.60 0.21 -1.82; In 18: 0.89 -3.29 -0.46; O 157: -0.73 -2.63 -1.79; O 95: 2.76 -2.19 0.36; O 170: 1.96 -1.04 -2.39; O 151: -1.21 3.12 -1.05; Ga 31: 3.40 -0.91 -0.89; In 3: -2.06 -2.64 2.08; Ga 25: 1.98 0.64 -3.32; Ga 30: -0.34 2.87 -2.71", "atoms": [{"line": "O 1s of atom 136", "is": "the most changed O within 4 Å", "neighbours_(and_how_many_O_each_metal_has)": "Ga at 1.83 Å (4 O), Ga at 1.90 Å (3 O), In at 2.11 Å (5 O)", "from_the_defect_Å": 2.42, "in_the_perfect_film": "Ga at 1.91 Å (4 O), Ga at 1.91 Å (5 O), In at 2.12 Å (6 O), In at 2.58 Å (6 O)", "moved_from_there_Å": 0.26, "initial-state_shift_in_r²SCAN_eV": 0.82, "of_which_the_change_from_the_perfect_film_eV": 0.71, "shift_with_the_hole_eV": {"r²SCAN": 0.83, "LAK": 0.84, "HSE06": 0.86}}, {"line": "Ga 2p of atom 69", "is": "the nearest metal to an H on metal", "neighbours": "O at 1.80, 1.85 and 1.90 Å; H at 1.66 Å; nearest metal Ga at 3.07 Å", "from_the_defect_Å": 1.66, "in_the_perfect_film": "O at 1.81, 1.84, 1.86 and 1.91 Å; nearest metal Ga at 2.78 Å", "moved_from_there_Å": 0.13, "initial-state_shift_in_r²SCAN_eV": 0.6, "of_which_the_change_from_the_perfect_film_eV": 0.7, "shift_with_the_hole_eV": {"r²SCAN": 0.38, "LAK": 0.39, "HSE06": 0.41}}], "other_atoms_within_4_Å": {"columns": "the atom (and its neighbours), its distance from the defect in Å, its initial-state shift in r²SCAN, and the change in that from the perfect film, in eV", "rows": ["In 22 (4 O and 1 H, was 5 O) 1.95 0.74 0.50", "Ga 24 (4 O, was 5 O) 2.42 0.05 0.10", "O 79 (In3Ga) 2.53 0.13 0.10", "O 109 (InGa2) 2.77 0.13 0.12", "O 127 (Ga3) 2.85 0.17 0.10", "O 175 (Ga3) 2.96 -0.04 0.10", "O 167 (In2Ga) 3.08 -0.29 -0.03", "O 102 (In3) 3.08 -0.50 0.03", "O 91 (In2Ga) 3.18 0.00 0.10", "In 18 (5 O) 3.19 0.60 0.07", "O 157 (In3Ga) 3.24 0.88 0.14", "O 95 (In2Ga2) 3.26 0.69 0.14", "O 170 (Ga3) 3.26 0.78 0.23", "O 151 (Ga3) 3.51 0.22 0.02", "Ga 31 (5 O) 3.55 0.40 0.17", "In 3 (6 O, was 5 O) 3.65 -0.12 -0.06", "Ga 25 (4 O) 3.92 0.64 0.10", "Ga 30 (4 O) 3.97 -0.01 0.09"]}, "initial-state_shifts_in_r²SCAN_of_the_cell's_107_O": {"mean_change_from_the_perfect_film_of_the_12_within_4_Å_eV": 0.15, "greatest_eV": {"here": 0.92, "at_the_same_sites_in_the_perfect_film": 0.87}, "number_over_+0.8_eV": {"here": 3, "at_the_same_sites_in_the_perfect_film": 2}}, "rough_addition_to_the_shifts_beside_the_defect_if_it_were_alone,_with_no_background_or_free_carriers,_as_a_point_charge_in_the_film's_calculated_static_permittivity_eV": 0.2, "mean_seconds_for_one_hole_on_16_vCPUs,_with_the_last_two_starting_from_r²SCAN's_orbitals": {"the start in PBEsol": 256, "r²SCAN": 426, "LAK": 526, "HSE06": 2702}, "run_times": ["r²SCAN ground state, with core levels and field gradients, in VASP, 2 runs (180 atoms): 550 to 738 s each on 16 vCPUs (AMD EPYC).", "single points with a core hole in r²SCAN, then LAK, then HSE06, in VASP, 2 runs (180 atoms): 3,778 to 4,045 s each on 16 vCPUs (AMD EPYC).", "LAK ground state, with core levels and field gradients, in VASP (180 atoms): 1,226 s on 16 vCPUs (AMD EPYC).", "HSE06 ground state, with core levels and field gradients, in VASP (180 atoms): 2,793 s on 16 vCPUs (Intel Xeon)."]}